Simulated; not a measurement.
{"formula": "CuSCN", "space_group": "R3m", "property": "point defect", "of": {"defect": "interstitial H"}, "method": {"name": "HSE06 supercell at one k-point, with the atoms held where r²SCAN left them after a search in PBEsol, and corrected for its size", "program": "VASP 6.6.1, with our DFT code for the band gap and the permittivities, and pydefect 0.10.1 for the correction", "known_error": "Hydrogen's levels were 0.09 eV from measured ones on average in eight semiconductors, though in wide gaps it came out deep where a shallow state is also seen; it binds localised holes less deeply than our study in r²SCAN, by up to 2 eV in the widest gaps."}, "notes": ["Charges from +1 to −1 were calculated, in a supercell of 48 atoms whose images lie 9.6 Å apart. There, at one mean-value k-point, away from Γ, VASP relaxed eleven defect structures with PBEsol, and then, with r²SCAN, the best at each charge that the defect held. A relaxation stops, often at its first step in the second functional, once it is predicted to gain under 4 meV more in the first or 8 meV in the second, and that gain is counted. One that runs out of steps may have up to 50 meV left. The size correction (after Kumagai and Oba) uses a static permittivity of 4.8 to 6.4 by axis.", "Only its likeliest places were calculated, so a lower one may have been missed. Only the nearest neighbours are listed, so longer bonds may be left out.", "The remaining notes are on the crystal's structure and ground state.", "r²SCAN puts Cu's and Ag's filled d levels too high, so such a compound's gap is typically 0.6 to 1.1 eV too narrow, and can close."], "caution": "Some of these results are doubtful; see the notes after them.", "structure": {"cell": {"a": 3.788, "c": 16.377}, "sites": [["Cu", "3a", 0, 0, 0], ["C", "3a", 0, 0, 0.1862], ["N", "3a", 0, 0, 0.115], ["S", "3a", 0, 0, 0.2876]], "relaxed_in": "r²SCAN", "starting_structure": "a calculated one from the Materials Project"}, "values": {"host_band_gap_eV": 3.42, "stable_charges": [1, 0, -1], "transition_levels": [{"charges": "+1/0", "above_valence_band_eV": 0.33, "below_conduction_band_eV": 3.09}, {"charges": "0/-1", "above_valence_band_eV": 1.07, "below_conduction_band_eV": 2.36}]}, "ground_state": {"method": "r²SCAN", "program": "our DFT code", "energy_above_hull_meV_per_atom": 286, "magnetic_order": "none"}, "notes_on_the_results": {"notes": ["VASP then ran HSE06 on four of the defect's structures and on the perfect cell, with the atoms held. Those are the states that were stable in r²SCAN or might become so, and the hybrid hasn't tested any other charge. The valence-band top is the perfect cell's highest level, moved by r²SCAN's step from its k-point to the true top, and the gap of 3.4 eV is HSE06's by our DFT code.", "As the Fermi level rises through the gap, the defect's charge goes from +1 to 0, then −1. (+1/0) lies 0.33 eV above the valence-band top and 3.09 eV below the conduction-band bottom. (0/−1) lies 1.07 eV above the valence-band top and 2.36 eV below the conduction-band bottom.", "Counting from the valence-band top, the study from r²SCAN's energies, in the same gap, has (+1/0) unsettled at 0.15 eV; (0/−1) at 1.10 eV. That study's energy at a charge of 0 isn't plain r²SCAN's, whose self-interaction tends to spread a carrier. The trapped hole's energy is taken from its orbital, as calculated in the same structure without that carrier.", "At a charge of +1, it has 1 N at 1.04 Å. At a charge of 0, with one unpaired electron and 52% of the atoms' spin on one N, it has 1 C at 1.10 Å. At a charge of −1, it has 1 C at 1.10 Å.", "At a charge of 0, HSE06 leaves a force of 1.3 eV/Å, net of any in the perfect cell, on an atom, so that state might gain up to some tenths of an eV by relaxing. With self-interaction taken out, the study in r²SCAN traps a hole 1.10 eV from the valence-band top, at a charge of 0. Methods can differ by half an eV or more on such a carrier, even on one structure.", "HSE06 often makes so wide a gap too narrow, by a few tenths of an eV or, in the widest, by over 2 eV, so levels may lie further from one edge or both than is given, and one just inside the true gap may be missed."]}, "run_times": {"this_property": ["Our DFT code, r²SCAN single point (4 atoms, 196 k-points): 5 s on 4 vCPUs (Intel Xeon Platinum 8259CL).", "Our DFT code, HSE06 single point with band energies (4 atoms, 196 k-points, bands at 1 k-point): 9 s on 16 vCPUs (AMD EPYC).", "Our DFT code, r²SCAN single point with band energies (4 atoms, 320 k-points, bands at 4 k-points): 3 s on 4 vCPUs (Intel Xeon 6975P-C).", "Our DFT code, r²SCAN DFPT Γ-point phonons, permittivity and Born charges with their ground state (4 atoms, 196 k-points, further k-points of its own for the field's response): 38 s on 4 vCPUs (Intel Xeon Platinum 8259CL).", "pydefect, finite-size charge corrections, 20 runs: 2 to 3 s each on 4 vCPUs, summing to 52 s.", "Its runs, timed or not, include those on the perfect crystal, and the semilocal search for the defect's structures."]}}